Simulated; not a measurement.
{"formula": "Ba3AlP3", "space_group": "Pnma", "property": "band gap", "method": {"name": "HSE06, without phonons or spin–orbit coupling, but for the values that name the coupling", "program": "dft", "known_error": "In our tests on 150 semiconductors to which it gave 1 to 4 eV, HSE06 missed the measured gap by 0.3 eV on average, and was up to about 1 eV too narrow in ionic ones."}, "notes": ["HSE06's band edges were sought on its k-mesh, at points where the ground state's bands lie at or near their edges, and where its own levels pointed to a narrower gap. So a place that symmetry doesn't fix is usually taken from those bands, and is only rough.", "Coordinates of k are in the reciprocal axes of the conventional cell."], "caution": "The crystal's structure or ground state is in some doubt; see the notes after the results.", "structure": {"cell": {"a": 13.628, "b": 4.409, "c": 13.87}, "sites": [["Ba", "4c", 0.0864, 0.25, 0.1055], ["Ba", "4c", 0.2756, 0.25, 0.3038], ["Ba", "4c", 0.3692, 0.25, 0.9977], ["Al", "4c", 0.0582, 0.25, 0.7069], ["P", "4c", 0.0296, 0.25, 0.3411], ["P", "4c", 0.0813, 0.25, 0.8773], ["P", "4c", 0.2199, 0.25, 0.6318]], "relaxed_in": "r²SCAN+rVV10", "starting_structure": "a guess, made by putting other elements into a known structure and scaling its cell"}, "values": {"band_gap_eV": 1.12, "gap_type": "indirect, but nearly direct", "valence_top_at": "near k = (0.23, 0.15, 0)", "conduction_bottom_at": "Γ", "least_direct_gap_eV": 1.13, "least_direct_gap_at": "Γ", "band_gap_with_spin_orbit_eV": 1.12}, "ground_state": {"method": "r²SCAN+rVV10", "program": "dft", "energy_above_hull_meV_per_atom": 39, "band_gap_eV": 0.76, "magnetic_order": "none"}, "notes_on_the_results": {"notes": ["At their nearest, the two edges' k-points lie 0.24 Å⁻¹ apart.", "Spin–orbit coupling doesn't change the gap in r²SCAN on this structure, and so is taken not to change HSE06's.", "The remaining notes are on the crystal's structure and ground state.", "The crystal's relaxation moved far from the starting structure.", "The crystal lies 39 meV per atom above another structure of this formula, a measured one (COD 1540504) in space group Cmce."]}, "run_times": {"this_property": ["HSE06 single point with band energies (28 atoms, 10 k-points, bands at 7 k-points): 49 s on 32 vCPUs (Intel Xeon).", "r²SCAN single point (28 atoms, 12 k-points): 31 s on 4 vCPUs (Intel Xeon).", "r²SCAN single point (28 atoms, 48 k-points): 15 s on 16 vCPUs (Intel Xeon).", "r²SCAN single point with band energies, 3 runs (28 atoms, 32 k-points): from 14 s (bands at 10 k-points) to 54 s (bands at 67 k-points) on 16 vCPUs (Intel Xeon), summing to 83 s.", "r²SCAN+SOC single point with band energies (28 atoms, 20 k-points, with a search for the band edges over many further k-points): 45 s on 16 vCPUs (Intel Xeon).", "Together these used 66 vCPU-minutes.", "Of these, the runs added for a study of the band edges with spin–orbit coupling (methods run: r²SCAN, r²SCAN+SOC) used 40 vCPU-minutes.", "A calculation may also rest on runs that weren't added for it."]}}